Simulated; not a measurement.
{"formula": "SrAu2Si2", "space_group": "I4/mmm", "property": "surface energy and work function", "of": {"face": "(0 0 1)", "termination": "half a plane of Au, with Si at 1.35 Å beneath it as cut"}, "method": {"name": "r²SCAN on a slab", "program": "dft", "known_error": "In our r²SCAN tests, work functions were 0.2 eV too low on average and up to 0.7 (37 faces of 16 crystals), and five elements' mean surface energies within 21% of measurement; compounds' are untested."}, "notes": ["The surface stress is rough: in our test on one face of a metal, it went from 0.8 to 1.9 N/m with the mesh and the thickness.", "The cut leaves half of one plane on each side, and a face that ends in a whole plane can have very different values.", "The cut breaks 20.4 Au–Au (3.13 Å), 20.4 Au–Si (2.59 Å) and 20.4 Sr–Au (3.36 Å) bonds per nm², for the two new faces together.", "The slab is bare and stoichiometric. A learned potential (PET-OMat) chose its cut and starting positions, from which r²SCAN relaxed it. A reconstruction may have been missed, and no other thickness was tried.", "The values leave out spin–orbit coupling."], "caution": "The crystal's structure or ground state is in some doubt; see the notes after the results.", "values": {"surface_energy_J_per_m2": 1.16, "work_function_eV": 4.43, "tensile_surface_stress_averaged_over_directions_N_per_m": -1.2, "outer_atoms_move_out_from_slab_middle_A": {"Au": -0.45}}, "structure": {"cell": {"a": 4.429, "c": 10.126}, "sites": [["Sr", "2a", 0, 0, 0], ["Au", "4d", 0, 0.5, 0.25], ["Si", "4e", 0, 0, 0.3829]], "relaxed_in": "r²SCAN", "starting_structure": "a calculated one from the Materials Project", "slab": {"atoms": 15, "thickness_A": 15.2, "surface_cell": {"a": 4.43, "b": 4.43, "gamma": 90.0}}}, "ground_state": {"method": "r²SCAN", "program": "dft", "energy_above_hull_meV_per_atom": 7, "magnetic_order": "none"}, "notes_on_the_results": {"notes": ["Another cut of this face gives 1.28 J/m², as the mean of its two sides.", "Another cut of this face gives 1.28 J/m².", "The remaining notes are on the crystal's structure and ground state.", "Learned potentials relaxed some other structures of this formula and put them higher, and DFT didn't calculate them, so one may still be lower."]}, "run_times": {"this_property": ["The learned potential PET-OMat, first guess at the structure, which DFT may not use (5 atoms): 9 s on 4 vCPUs (Intel Xeon).", "The learned potential PET-OMat, screening and relaxations of candidate slabs, 3 runs (at most 112 atoms): from 39 s (1 face) to 3.7 min (12 faces) on 16 vCPUs (AMD EPYC), summing to 5.1 min.", "r²SCAN relaxation in a fixed cell, 6 runs (cell with vacuum): from 16 s (15 atoms, 81 k-points, 4 steps) to 97 s (30 atoms, 45 k-points, 6 steps) on 16 vCPUs (AMD EPYC), summing to 5.8 min.", "r²SCAN single point, 9 runs: from 20 s (10 atoms, 1,183 k-points) to 92 s (30 atoms, 91 k-points, cell with vacuum) on 16 vCPUs (AMD EPYC), summing to 7.4 min.", "r²SCAN single point, 3 runs (5 atoms): from 17 s (13×13×13 k-mesh) to 78 s (2,275 k-points) on 4 vCPUs (AMD EPYC), summing to 2.5 min.", "Together these used 5.0 vCPU-hours.", "These runs were for 6 cuts of its faces together."]}}